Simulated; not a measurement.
{"material": "amorphous Si₉₃La₇ oxynitride with 80% N", "family": "silicate glasses and oxynitrides", "design": {"base": "Si", "second": "La", "second_percent": 7, "third": null, "third_percent": 0, "fourth": null, "fourth_percent": 0, "nitrogen": 80}, "nominal_atomic_percent": {"La": 2.91, "N": 46.72, "O": 11.68, "Si": 38.69}, "method": "One cell of this glass, which learned potentials quenched from the melt and DFT then relaxed. One cell's values scatter about the glass's. Springs kept the hot anions from pairing. So fast a quench leaves more disorder than a real glass has, and the composition may really crystallise or unmix. VASP then calculated the cells in r²SCAN+rVV10 at one k-point, without spin. A cell counts as relaxed if no force is over 0.15 eV/Å. A learned potential proposes how the ions follow a strain or a field, and directions in which it slides are pinned. That can leave one cell's modulus a fifth too high. The moduli are Voigt's averages, an upper bound. Neighbours are counted within 1.32 times the cation's usual distance to its three nearest anions, and their means are over the cations. The mean bond length averages each kind of bond's median. The formation energy is from the elements' crystals and molecules, whose runs had their own cutoff and k-meshes, with no correction. The electrons' responses are plain r²SCAN's. The spectrum is of independent electrons on a finer mesh, with the empty bands raised by HSE06's shift. Tauc's line is fitted where α is 30,000 to 200,000 per cm, and no gap is given where it ends well below the cells' lowest transitions. The index is at 633 nm, from ε∞ in a finite field, with that spectrum's dispersion.", "check_against_measurements": {"summary": "Against measurements on dense films and bulk glasses of oxides and oxynitrides, this method's mean error, and its root-mean-square error in a change, were: density 1% low and 5% (45 cases); Young's modulus 18% low and 21% (29 cases); index 1% high and 3% (34 cases); dielectric constant κ 3% low and 37% (76 cases); Tauc gap 13% low and 23% (31 cases, and 1 with no value). Over amorphous materials of all sorts, they were 1% high and 2% for 50 bond lengths, and 1% high and 13% for 53 coordination numbers. No formation energy or thermal conductivity was compared.", "properties": {"density": {"bar": "met", "least_change_taken_as_resolved": "12%"}, "Young's modulus": {"bar": "missed, with an error in a change of 21% (23% among films), against a bar of 11% and 64% for predicting no change", "least_change_taken_as_resolved": "26%"}, "refractive index": {"bar": "missed, with an error in a change of 4.1% among films, against a bar of 3.5% and 19% for predicting no change", "least_change_taken_as_resolved": "7%"}, "dielectric constant κ": {"bar": "missed, with an error in a change of 37% (45% among films), against a bar of 15% and 90% for predicting no change", "least_change_taken_as_resolved": "45%"}, "Tauc gap": {"bar": "missed, with an error in a change of 23%, against a bar of 9% and 39% for predicting no change", "least_change_taken_as_resolved": "26%"}, "mean bond length": {"bar": "missed, with an error in a change of 2.7% among films, against a bar of 2% and 22% for predicting no change", "least_change_taken_as_resolved": "4%"}, "mean coordination number": {"bar": "missed, with an error in a change of 13% (15% among films), against a bar of 10% and 69% for predicting no change", "least_change_taken_as_resolved": "17%"}}}, "atoms_in_the_cell": {"La": 3, "N": 49, "O": 11, "Si": 40}, "density_g_per_cm3": 3.405, "youngs_modulus_gpa": 224.229, "mean_coordination": 4.256, "mean_bond_length_angstrom": 1.834, "formation_energy_ev_per_atom": -1.448, "bulk_modulus_gpa": 158.901, "shear_modulus_gpa": 88.641, "failures": [], "structure_from_the_learned_potential": {"cubic_cell_side_angstrom": 10.541, "positions_angstrom": {"La": [[2.469, 8.33, 6.856], [0.204, 6.554, 10.277], [3.441, 0.856, 5.076]], "N": [[7.001, 0.471, 5.967], [3.574, 9.579, 8.843], [4.858, 5.377, 6.203], [2.921, 2.03, 9.306], [1.221, 0.31, 7.626], [8.005, 0.948, 9.424], [0.89, 5.321, 4.968], [1.307, 2.277, 0.969], [10.25, 2.489, 9.202], [7.717, 10.081, 2.184], [3.455, 6.973, 4.452], [6.69, 3.427, 10.329], [2.12, 8.937, 0.902], [6.596, 2.306, 2.365], [8.633, 6.52, 9.041], [7.674, 5.771, 6.068], [5.517, 0.859, 0.025], [3.248, 6.895, 9.608], [1.697, 4.643, 9.83], [6.016, 6.308, 9.923], [9.72, 9.95, 5.208], [9.879, 4.69, 7.428], [10.492, 3.258, 3.078], [4.924, 4.461, 3.495], [3.512, 0.632, 1.502], [8.036, 4.589, 2.191], [4.81, 8.668, 0.499], [6.372, 3.158, 5.481], [7.061, 4.46, 7.952], [8.78, 2.077, 1.202], [8.688, 6.942, 3.995], [10.483, 0.045, 10.326], [1.075, 8.429, 8.96], [4.027, 3.079, 1.26], [5.83, 2.048, 8.072], [7.825, 7.208, 1.309], [0.8, 7.76, 3.846], [1.037, 3.02, 6.954], [2.278, 5.065, 2.843], [4.371, 4.338, 8.849], [8.74, 2.066, 6.67], [5.92, 7.118, 4.199], [2.07, 2.395, 3.872], [9.259, 9.559, 7.991], [6.261, 9.613, 8.338], [0.594, 0.1, 2.704], [10.212, 7.427, 6.353], [4.762, 9.205, 5.784], [7.546, 8.467, 6.122]], "O": [[4.123, 9.211, 3.118], [10.103, 5.857, 2.232], [2.136, 5.637, 7.435], [8.586, 1.487, 3.947], [10.034, 4.254, 0.429], [3.407, 2.208, 6.989], [9.974, 8.592, 1.333], [4.821, 1.68, 3.53], [7.804, 8.824, 10.206], [1.902, 9.756, 5.018], [4.268, 5.963, 1.38]], "Si": [[2.911, 1.955, 0.49], [9.23, 8.78, 6.463], [0.592, 9.772, 1.174], [9.723, 4.244, 2.015], [9.931, 2.944, 7.546], [6.935, 2.034, 6.681], [7.373, 7.121, 5.104], [5.769, 3.009, 3.879], [8.418, 5.561, 7.636], [2.58, 8.564, 9.752], [4.613, 6.961, 0.143], [4.23, 2.684, 8.344], [0.725, 3.392, 10.286], [4.78, 5.811, 4.63], [2.917, 5.32, 8.928], [8.006, 1.113, 2.478], [5.034, 9.86, 9.634], [0.55, 9.56, 4.16], [3.837, 4.566, 2.137], [7.864, 9.892, 8.881], [0.299, 9.936, 8.687], [1.981, 6.486, 3.828], [8.663, 0.778, 5.41], [7.521, 7.063, 10.139], [4.649, 8.272, 4.363], [8.322, 8.859, 1.344], [0.916, 4.755, 6.731], [3.654, 9.48, 1.569], [6.349, 4.724, 6.39], [4.974, 1.623, 1.703], [1.356, 3.938, 3.809], [9.422, 1.402, 10.247], [10.222, 6.822, 4.804], [1.931, 1.783, 7.82], [0.965, 1.856, 2.659], [6.264, 9.544, 6.542], [6.025, 4.685, 9.276], [6.551, 1.82, 9.619], [8.473, 6.231, 2.491], [7.478, 3.307, 1.257]]}}, "structure_relaxed_by_dft": {"cubic_cell_side_angstrom": 10.542, "positions_angstrom": {"La": [[2.49, 8.319, 6.853], [0.202, 6.55, 10.279], [3.418, 0.86, 5.081]], "N": [[7.011, 0.471, 5.978], [3.576, 9.58, 8.86], [4.841, 5.361, 6.21], [2.924, 2.027, 9.309], [1.236, 0.301, 7.612], [8.01, 0.944, 9.423], [0.893, 5.326, 4.976], [1.297, 2.273, 0.966], [10.248, 2.49, 9.203], [7.722, 10.085, 2.202], [3.463, 6.979, 4.456], [6.681, 3.417, 10.334], [2.119, 8.93, 0.91], [6.593, 2.31, 2.374], [8.628, 6.528, 9.042], [7.655, 5.782, 6.082], [5.528, 0.844, 0.036], [3.254, 6.889, 9.613], [1.688, 4.649, 9.827], [6.015, 6.303, 9.927], [9.733, 9.968, 5.209], [9.87, 4.701, 7.423], [10.495, 3.274, 3.071], [4.926, 4.457, 3.499], [3.517, 0.631, 1.488], [8.028, 4.597, 2.182], [4.815, 8.666, 0.5], [6.362, 3.152, 5.488], [7.052, 4.455, 7.96], [8.774, 2.079, 1.198], [8.693, 6.932, 3.999], [10.49, 0.039, 10.322], [1.079, 8.421, 8.963], [4.019, 3.08, 1.271], [5.829, 2.041, 8.079], [7.819, 7.219, 1.309], [0.802, 7.759, 3.818], [1.039, 3.032, 6.975], [2.283, 5.068, 2.849], [4.367, 4.332, 8.845], [8.743, 2.073, 6.671], [5.926, 7.117, 4.208], [2.06, 2.399, 3.882], [9.271, 9.566, 7.989], [6.268, 9.608, 8.335], [0.593, 0.104, 2.697], [10.238, 7.45, 6.339], [4.766, 9.206, 5.787], [7.559, 8.472, 6.118]], "O": [[4.137, 9.213, 3.113], [10.102, 5.869, 2.217], [2.133, 5.649, 7.439], [8.589, 1.5, 3.946], [10.034, 4.257, 0.421], [3.409, 2.206, 6.986], [9.974, 8.596, 1.333], [4.822, 1.659, 3.535], [7.81, 8.837, 10.209], [1.913, 9.74, 5.0], [4.271, 5.975, 1.396]], "Si": [[2.901, 1.959, 0.496], [9.24, 8.794, 6.458], [0.594, 9.775, 1.17], [9.717, 4.25, 2.007], [9.931, 2.952, 7.55], [6.939, 2.036, 6.689], [7.381, 7.125, 5.108], [5.766, 3.003, 3.885], [8.402, 5.56, 7.644], [2.579, 8.558, 9.76], [4.617, 6.961, 0.15], [4.231, 2.676, 8.344], [0.724, 3.391, 10.281], [4.785, 5.809, 4.634], [2.918, 5.319, 8.932], [8.008, 1.12, 2.479], [5.038, 9.859, 9.636], [0.55, 9.56, 4.152], [3.839, 4.569, 2.143], [7.872, 9.894, 8.87], [0.312, 9.934, 8.683], [1.994, 6.496, 3.825], [8.67, 0.789, 5.411], [7.515, 7.069, 10.142], [4.658, 8.277, 4.36], [8.322, 8.867, 1.345], [0.908, 4.763, 6.738], [3.654, 9.482, 1.566], [6.342, 4.718, 6.394], [4.975, 1.622, 1.708], [1.348, 3.949, 3.811], [9.424, 1.396, 10.247], [10.235, 6.83, 4.793], [1.93, 1.78, 7.828], [0.959, 1.863, 2.659], [6.273, 9.542, 6.541], [6.019, 4.675, 9.286], [6.552, 1.803, 9.625], [8.468, 6.237, 2.489], [7.471, 3.306, 1.26]]}}, "run_times": ["melt and quench on the learned potential PET-MAD-S 1.6 (with VASP's single points, to correct its pressure), 6 runs (96 to 103 atoms): 6,103 to 8,327 s each on 4 vCPUs (AMD EPYC).", "r²SCAN+rVV10 relaxation in VASP, 6 runs (96 to 103 atoms): 192 to 557 s each on 16 vCPUs (AMD EPYC, Intel Xeon).", "r²SCAN response to a field in VASP, 4 runs (96 to 101 atoms): 1,399 to 1,767 s each on 16 vCPUs (AMD EPYC).", "r²SCAN+rVV10 force constants in VASP, 4 runs (96 to 101 atoms): 518 to 1,109 s each on 16 vCPUs (AMD EPYC, Intel Xeon).", "r²SCAN+rVV10 elastic constants in VASP, 6 runs (96 to 103 atoms): 605 to 988 s each on 16 vCPUs (AMD EPYC, Intel Xeon).", "HSE06 levels in VASP, 4 runs (96 to 101 atoms): 96 to 189 s each on 16 vCPUs (AMD EPYC, Intel Xeon).", "r²SCAN optical spectrum in VASP, 4 runs (96 to 101 atoms): 605 to 997 s each on 16 vCPUs (AMD EPYC, Intel Xeon)."]}